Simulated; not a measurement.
{"formula": "Lu2Ge2O7", "space_group": "P-1", "property": "point defect", "of": {"defect": "interstitial O"}, "method": {"name": "r²SCAN supercell at one k-point, searched from several starting structures in PBEsol, corrected for its size, and set against HSE06's band edges", "program": "VASP 6.6.1, with our DFT code for the band edges and the permittivity, and pydefect 0.10.1 for the correction", "known_error": "This sort of defect wasn't checked systematically, but donors' levels deeper than 0.1 eV were 0.4 eV from measured ones on average, and anion vacancies' 0.6 eV, and localised holes were up to 0.8 eV too deep; formation energies were 0.5 eV off for Schottky and Frenkel pairs, nearly all in halides, and a like calculation of neutral oxygen vacancies was 0.8 eV off."}, "notes": ["Charges from 0 to −2 were calculated, in a supercell of 88 atoms whose images lie 9.9 Å apart. There, at one mean-value k-point, away from Γ, VASP relaxed nine defect structures with PBEsol, and then, with r²SCAN, the best at each charge that the defect held. A relaxation stops, often at its first step in the second functional, once it is predicted to gain under 4 meV more in the first or 8 meV in the second, and that gain is counted. One that runs out of steps may have up to 50 meV left. The size correction (after Kumagai and Oba) uses a static permittivity of 11.0 to 14.9 by axis.", "The remaining notes are on the crystal's structure and ground state.", "The gap in r²SCAN is typically 20 to 30% too narrow, by our tests."], "caution": "Some of these results are doubtful; see the notes after them.", "values": {"host_band_gap_eV": 5.3, "stable_charges": [0, -1, -2], "further_charges_may_be_stable": true, "transition_levels": [{"charges": "0/-1", "above_valence_band_eV": null, "below_conduction_band_eV": null}, {"charges": "-1/-2", "above_valence_band_eV": 1.9, "below_conduction_band_eV": 3.4, "kind": "hole localised at the defect"}], "formation_energy_with_fermi_level_at_valence_band_top_eV": {"0": 2.01, "-1": 3.71, "-2": 5.61}, "formation_energy_with_fermi_level_in_mid_gap_eV": 0.3, "growth_for_these_energies": {"favours_the_defect": "most", "chemical_potentials_from_elements_at_0_K_eV": {"O": -1.1}, "in_equilibrium_with": ["the phases into which the crystal would decompose, in its place", "O₂ gas at 1000 K and 1 bar"]}, "opposite_growth": {"chemical_potentials_from_elements_at_0_K_eV": {"O": -2.73}, "in_equilibrium_with": ["the phases into which the crystal would decompose, in its place", "elemental Ge", "solid GeO₂ from the Materials Project"], "adds_to_formation_energy_eV": 1.63}, "unpaired_electrons": {"0": 0, "-1": 1, "-2": 0}, "capture_of_a_carrier": {"charge_before": -1, "captures": "electron", "zero_phonon_line_eV": 3.4, "relaxation_energy_eV": 1.65, "mean_phonon_energy_meV": 52, "huang_rhys_factor": 31.8, "classical_barrier_to_nonradiative_capture_eV": 0.46, "emission_peak_if_radiative_eV": 1.75, "emission_width_at_300_K_eV": 0.79}}, "structure": {"cell": {"a": 6.583, "b": 6.795, "c": 6.824, "alpha": 83.87, "beta": 63.16, "gamma": 82.19}, "sites": [["Lu", "2i", 0.2313, 0.4462, 0.2434], ["Lu", "2i", 0.2447, 0.8444, 0.8366], ["Ge", "2i", 0.2302, 0.9387, 0.3514], ["Ge", "2i", 0.298, 0.3336, 0.7299], ["O", "2i", 0.0385, 0.9008, 0.6403], ["O", "2i", 0.1369, 0.1613, 0.9271], ["O", "2i", 0.1435, 0.4632, 0.5959], ["O", "2i", 0.2555, 0.7657, 0.1692], ["O", "2i", 0.3516, 0.5114, 0.87], ["O", "2i", 0.3921, 0.1442, 0.2453], ["O", "2i", 0.4481, 0.7937, 0.4518]], "relaxed_in": "r²SCAN", "starting_structure": "a calculated one from the Open Quantum Materials Database"}, "ground_state": {"method": "r²SCAN", "program": "our DFT code", "energy_above_hull_meV_per_atom": 46, "magnetic_order": "none"}, "notes_on_the_results": {"notes": ["Aligned by the mean electrostatic potential, HSE06's valence-band top lies 0.82 eV below r²SCAN's, and its conduction-band bottom 0.33 eV above r²SCAN's, whose gap is 4.15 eV with the supercell's settings. Unless it is said below, a deep level stays put while those edges move, so its depth changes by that edge's shift.", "The level (0/−1) isn't settled, since if the localised hole comes out too deep, it comes out too near the valence band. The crossing (0/−2) doesn't depend on that, and lies 1.80 eV above the valence-band top. At the level (−1/−2) the hole is localised on a pair of O that were 2.69 Å apart. Its energy is taken from the orbital that it empties, in the distorted cell with that orbital filled, since r²SCAN would spread it out, and moves with the valence-band top from r²SCAN to HSE06.", "At a charge of −2, it has 2 Ge at 2.11 to 2.28 Å, 4 Lu at 2.33 to 2.77 Å and 4 O at 2.42 to 2.56 Å. At a charge of 0, it has 1 Ge at 1.85 Å and 3 Lu at 2.24 to 2.67 Å, and one O atom has moved 1.2 Å away from it. At a charge of −1 the defect has the localised hole. It is shared by two O, which close from 2.69 to 2.24 Å and hold 46% and 35% of its orbital. Another bond of 2.11 Å, between one Ge and one O, shortens by 0.17 Å.", "These energies put the crystal 5 meV per atom above its competing phases of other formulas, which is within the functional's error, so it is taken as level with them, which narrows the chemical potentials' range or fixes them. From its element at 0 K, whatever else that would form, it costs 1.10 eV less.", "At a charge of −1 the defect can capture an electron from the conduction-band bottom, which frees 3.40 eV. The atoms then move, by 4.6 amu^½ Å in mass-weighted distance, and give 1.65 eV to phonons, so the emission peaks at 1.75 eV. Of that relaxation, 0.35 eV is the correction for the cell's size, mostly for the ions' polarisation beyond it. The motion and its forces are only those within the cell. By the forces that set off that motion, the phonons' mean energy is 52 meV, and so the Huang–Rhys factor is 32. That makes the band 0.69 eV wide at half its height in the cold, and 0.79 eV at 300 K. The two states' parabolas cross 0.46 eV up, which is the classical barrier to capture without light. Any error in HSE06's gap passes into these energies. Stiff modes rule the phonons' mean energy, so the Huang–Rhys factor is a lower bound. In our tests in GaN, this method's emission peaks were 0.15 to 0.9 eV too low.", "No run was made at a positive charge, since the search stops where PBEsol shows no level of the defect's own for more holes, so such a state isn't ruled out.", "By this method a hole also traps itself in the perfect crystal, by 0.93 eV, so no more than the rest of its depth binds it to the defect.", "These numbers aren't settled, and are only for information. Counted from the valence-band top, the runs put the level (0/−1) at 1.70 eV.", "O₂ is taken as no richer than at 1000 K and 1 bar, and all else is at 0 K. With the Fermi level less than 2.50 eV below the conduction-band bottom its energy is below zero, so it would form until it had pushed the Fermi level back.", "The charge −1 is stable by only 0.10 eV, which is within this method's error, so it may not be stable at all. Only its likeliest places were calculated, so a lower one may have been missed. Only the nearest neighbours are listed, so longer bonds may be left out. HSE06 often makes so wide a gap too narrow, by a few tenths of an eV or, in the widest, by over 2 eV, so levels may lie further from one edge or both than is given, and one just inside the true gap may be missed. The edges' error also passes into the formation energies of charged states, and of those with a shallow or localised carrier.", "The remaining notes are on the crystal's structure and ground state.", "The crystal's relaxation began in space group P1 with 22 atoms in the primitive cell, and ended within 0.03 Å of the higher symmetry of space group P-1.", "The crystal lies 46 meV per atom above another structure of this formula, one built by analogy with a form of Ho₂Ge₂O₇, in space group Fd-3m.", "Another structure of this formula, a measured one (COD 1563634) in space group P4_12_12, lies 28 meV per atom below the crystal."]}, "run_times": {"this_property": ["Our DFT code, r²SCAN single point (22 atoms, 36 k-points): 20 s on 4 vCPUs (AMD EPYC).", "Our DFT code, r²SCAN single point (22 atoms, 180 k-points): 25 s on 16 vCPUs (AMD EPYC).", "Our DFT code, HSE06 single point with band energies (22 atoms, 3×3×3 k-mesh, bands at 1 k-point): 1.9 min on 16 vCPUs (AMD EPYC).", "Our DFT code, r²SCAN single point with band energies (22 atoms, 80 k-points, bands at 4 k-points): 16 s on 16 vCPUs (AMD EPYC).", "Our DFT code, r²SCAN DFPT Γ-point phonons, permittivity and Born charges with their ground state (22 atoms, 36 k-points, further k-points of its own for the field's response): 54 s on 16 vCPUs (AMD EPYC).", "pydefect, finite-size charge corrections, 15 runs: 2 to 4 s each on 4 vCPUs, summing to 37 s.", "Its runs, timed or not, include those on the perfect crystal, and any on an element, but not those behind its hull of competing phases."]}}